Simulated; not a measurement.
{"formula": "Ca2Cu4GaSi3", "space_group": "P4mm", "property": "relaxed structure and formation energy", "method": {"name": "r²SCAN", "program": "dft", "known_error": "On alloys and other crystals with few anions or none in our tests, it missed measured formation enthalpies by 0.05 eV per atom and volumes by 1.5% on average. Its competing phases and elements may have used any of our builds. Put on one zero, their energies agreed within 0.13 meV per atom in nine of ten, but about one magnetic run in fifty ended in another state."}, "notes": ["A learned potential took the relaxation's first steps, and DFT finished it. No distortion of lower symmetry was looked for, except any that an order of spins or orbitals brings, so the crystal may be unstable against one.", "The hull is built from a list of measured and predicted phases of these elements, in the same method. Most of those were relaxed by a learned potential and then loosely by DFT, which in a few left the potential's cell as it was.", "In our tests the cohesive energies of 22 transition metals missed by 0.4 eV per atom on average, and a compound carries its elements' errors in proportion.", "The states at the Fermi level are averaged over about 0.1 eV.", "A label such as Ca1 counts that element's sites, in the structure's order.", "The formation energy is relative to fcc Ca, fcc Cu, α-Ga and diamond Si.", "Our list of phases has no other structure of this formula, so none was compared."], "structure": {"cell": {"a": 4.068, "c": 9.917}, "sites": [["Ca", "1a", 0, 0, 0], ["Ca", "1b", 0.5, 0.5, 0.4936], ["Cu", "2c", 0.5, 0, 0.2452], ["Cu", "2c", 0.5, 0, 0.757], ["Ga", "1a", 0, 0, 0.6184], ["Si", "1a", 0, 0, 0.3696], ["Si", "1b", 0.5, 0.5, 0.119], ["Si", "1b", 0.5, 0.5, 0.878]], "relaxed_in": "r²SCAN", "before_relaxation": {"source": "a calculated one, made by putting other elements into a structure from the Materials Project or the Crystallography Open Database and relaxing it with the learned potential PET-OMat", "space_group": "P4mm", "cell": {"a": 4.112, "c": 9.934}, "sites": [["Ca", "1a", 0, 0, 0], ["Ca", "1b", 0.5, 0.5, 0.4913], ["Cu", "2c", 0.5, 0, 0.2434], ["Cu", "2c", 0.5, 0, 0.7567], ["Ga", "1a", 0, 0, 0.6168], ["Si", "1a", 0, 0, 0.3683], ["Si", "1b", 0.5, 0.5, 0.1171], ["Si", "1b", 0.5, 0.5, 0.8778]]}}, "values": {"formation_energy_eV_per_atom": -0.403, "energy_above_hull_meV_per_atom": 11, "cohesive_energy_eV_per_atom": 4.06, "band_gap_eV": 0.0, "states_at_fermi_level_per_eV_per_atom": 0.36, "unenhanced_sommerfeld_coefficient_mJ_per_K2_per_mol_of_atoms": 0.85, "density_g_per_cm3": 4.94, "volume_Å3_per_atom": 16.41, "magnetic_order": "none", "dimensions_of_bonding": 3, "is_polar": true, "nearest_neighbours_Å": {"Cu–Si": 2.36, "Cu–Ga": 2.45, "Ca–Si": 3.11}, "neighbours": {"Ca1": "8 Si (4 at 3.11 and 4 at 3.12 Å) and 8 Cu (4 at 3.15 and 4 at 3.17 Å) [1 more Si at 3.67 Å]", "Ca2": "4 Si at 3.13 Å, 4 Ga at 3.13 Å and 8 Cu (4 at 3.19 and 4 at 3.31 Å) [2 more Si at 3.71 to 3.81 Å]", "Cu1": "4 Si (2 at 2.38 and 2 at 2.39 Å), 4 Cu at 2.88 Å and 4 Ca (2 at 3.17 and 2 at 3.19 Å)", "Cu2": "2 Si at 2.36 Å, 2 Ga at 2.45 Å, 4 Cu at 2.88 Å and 4 Ca (2 at 3.15 and 2 at 3.31 Å)", "Ga": "4 Cu at 2.45 Å, 1 Si at 2.47 Å and 4 Ca at 3.13 Å", "Si1": "4 Cu at 2.38 Å, 1 Ga at 2.47 Å and 4 Ca at 3.13 Å [1 more Ca at 3.67 Å]", "Si2": "4 Cu at 2.39 Å, 1 Si at 2.39 Å and 4 Ca at 3.11 Å [1 more Ca at 3.71 Å]", "Si3": "4 Cu at 2.36 Å, 1 Si at 2.39 Å and 4 Ca at 3.12 Å"}, "lowest_mixture_of_other_formulas": [{"formula": "CaCu2Si2", "space_group": "I4/mmm", "share_of_atoms": 0.75, "formation_energy_eV_per_atom": -0.432, "structure_is_from": "the Materials Project"}, {"formula": "CaGa2", "space_group": "P6_3/mmc", "share_of_atoms": 0.15, "formation_energy_eV_per_atom": -0.601, "structure_is_from": "the Materials Project"}, {"formula": "Cu", "share_of_atoms": 0.1}], "energy_above_that_mixture_meV_per_atom": 11}, "notes_on_the_results": {"notes": ["No lower state came from starting with parallel spins."]}, "run_times": {"relaxation_and_ground_state": ["The learned potential PET-MAD, first guess at the structure, which DFT may not use (10 atoms): 29 s on 4 vCPUs (AMD EPYC).", "r²SCAN single point, 5 runs (10 atoms): from 11 s (64 k-points, spin-polarised) to 28 s (576 k-points) on 4 vCPUs (AMD EPYC), summing to 86 s.", "r²SCAN relaxation (10 atoms, 256 k-points, 5 steps): 11 s on 16 vCPUs (AMD EPYC).", "r²SCAN single point with band energies (10 atoms, 256 k-points, bands at 148 k-points): 13 s on 16 vCPUs (AMD EPYC).", "Together these used 14 vCPU-minutes."]}}